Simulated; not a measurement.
{"formula": "Mn2FeTi3(PO4)6", "space_group": "R3", "property": "Bader charges", "method": {"name": "r²SCAN+U (U = 1.7 eV on Mn, 2.5 eV on Fe and 1.4 eV on Ti), with Bader's analysis of the density", "program": "our DFT code", "known_error": "In our tests on over 100 crystals, our DFT code's and VASP's mean charges of an element differed by 0.01 e in the median, and by about 0.3 e at most, in perchlorates, where our DFT code's match a calculation with all the electrons."}, "notes": ["Sites are numbered by element in the order of the structure's list, and are given only where an element's atoms differ by 0.05 e or more.", "A Bader charge is not an oxidation state: in a salt it's usually smaller, and in an alloy it also counts how the atoms share the space.", "Our own script averages the atoms' charges, and gives any maximum of the density on a bond between two like atoms of a non-metal or metalloid to those atoms.", "The remaining notes are on the crystal's structure and ground state.", "In our tests on oxides, the gap in r²SCAN with a U missed measured ones by 0.5 eV on average, and was about as often too wide as too narrow.", "r²SCAN+U can choose the wrong magnetic order, or give one to a crystal that really has none."], "caution": "The crystal's structure or ground state is in some doubt; see the notes after the results.", "structure": {"cell": {"a": 8.612, "c": 20.881}, "sites": [["Mn", "3a", 0, 0, 0.0012], ["Mn", "3a", 0, 0, 0.4967], ["Fe", "3a", 0, 0, 0.1398], ["Ti", "3a", 0, 0, 0.3481], ["Ti", "3a", 0, 0, 0.6421], ["Ti", "3a", 0, 0, 0.8529], ["P", "9b", 0.0372, 0.3693, 0.9105], ["P", "9b", 0.0455, 0.6734, 0.4127], ["O", "9b", 0.0008, 0.1885, 0.3033], ["O", "9b", -0.0068, 0.807, 0.8069], ["O", "9b", 0.0079, 0.2136, 0.1824], ["O", "9b", 0.0245, 0.1842, 0.9185], ["O", "9b", 0.0216, 0.8393, 0.4177], ["O", "9b", 0.1647, 0.6961, 0.3548], ["O", "9b", 0.1631, 0.6974, 0.7365], ["O", "9b", 0.1596, 0.4914, 0.245]], "relaxed_in": "r²SCAN+U (U = 1.7 eV on Mn, 2.5 eV on Fe and 1.4 eV on Ti)", "starting_structure": "a calculated one from the Materials Project"}, "values": {"mean_charges_e": {"Mn": 1.63, "Fe": 1.61, "Ti": 2.48, "P": 3.9, "O": -1.49}, "charges_of_unlike_sites_e": {"O1": -1.43, "O2": -1.44, "O3": -1.54, "O4": -1.5, "O5": -1.51, "O6": -1.44, "O7": -1.54, "O8": -1.5}, "mean_basin_volumes_Å3": {"Mn": 11.5, "Fe": 9.2, "Ti": 6.8, "P": 2.8, "O": 15.5}}, "ground_state": {"method": "r²SCAN+U", "program": "our DFT code", "energy_above_hull_meV_per_atom": 13, "magnetic_order": "ferromagnetic", "kind_of_order_is_decided_in_this_method": false}, "notes_on_the_results": {"notes": ["The remaining notes are on the crystal's structure and ground state.", "The magnetic order is undecided, since the lowest states are too close to rank with confidence."]}, "run_times": {"this_property": ["Our DFT code, r²SCAN+U single point with Bader charges (36 atoms, 98 k-points, spin-polarised): 94 s on 16 vCPUs (AMD EPYC)."]}}